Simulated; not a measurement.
{"formula": "AgAl4", "space_group": "R-3m", "property": "relaxed structure and formation energy", "method": {"name": "r²SCAN", "program": "dft", "known_error": "On alloys and other crystals with few anions or none in our tests, it missed measured formation enthalpies by 0.05 eV per atom and volumes by 1.5% on average. Its competing phases and elements may have used any of our builds. Put on one zero, their energies agreed within 0.13 meV per atom in nine of ten, but about one magnetic run in fifty ended in another state."}, "notes": ["A learned potential took the relaxation's first steps, and DFT finished it. No distortion of lower symmetry was looked for, except any that an order of spins or orbitals brings, so the crystal may be unstable against one.", "The hull is built from a list of measured and predicted phases of these elements, in the same method. Most of those were relaxed by a learned potential and then loosely by DFT, which in a few left the potential's cell as it was.", "In our tests the cohesive energies of 22 transition metals missed by 0.4 eV per atom on average, and a compound carries its elements' errors in proportion.", "The states at the Fermi level are averaged over about 0.1 eV.", "A label such as Al1 counts that element's sites, in the structure's order.", "The formation energy is relative to fcc Ag and fcc Al.", "Our list of phases has no other structure of this formula, so none was compared."], "structure": {"cell": {"a": 2.859, "c": 34.277}, "sites": [["Ag", "3a", 0, 0, 0], ["Al", "6c", 0, 0, 0.1999], ["Al", "6c", 0, 0, 0.4]], "relaxed_in": "r²SCAN", "before_relaxation": {"source": "a calculated one from the Alexandria database", "space_group": "R-3m", "cell": {"a": 2.881, "c": 34.875}, "sites": [["Ag", "3a", 0, 0, 0], ["Al", "6c", 0, 0, 0.2007], ["Al", "6c", 0, 0, 0.3992]]}}, "values": {"formation_energy_eV_per_atom": -0.007, "energy_above_hull_meV_per_atom": 10, "cohesive_energy_eV_per_atom": 3.45, "band_gap_eV": 0.0, "states_at_fermi_level_per_eV_per_atom": 0.3, "unenhanced_sommerfeld_coefficient_mJ_per_K2_per_mol_of_atoms": 0.72, "density_g_per_cm3": 4.43, "volume_Å3_per_atom": 16.18, "magnetic_order": "none", "dimensions_of_bonding": 3, "is_polar": false, "nearest_neighbours_Å": {"Ag–Al": 2.82, "Al–Al": 2.82}, "neighbours": {"Ag": "6 Al at 2.82 Å and 6 Ag at 2.86 Å [cuboctahedron]", "Al1": "12 Al (6 at 2.82 and 6 at 2.86 Å) [cuboctahedron]", "Al2": "3 Ag at 2.82 Å and 9 Al (3 at 2.82 and 6 at 2.86 Å) [cuboctahedron]"}, "lowest_mixture_of_other_formulas": [{"formula": "Al", "share_of_atoms": 0.6}, {"formula": "AgAl", "space_group": "Pmmn", "share_of_atoms": 0.4, "formation_energy_eV_per_atom": -0.043, "structure_is_from": "Alexandria"}], "energy_above_that_mixture_meV_per_atom": 10}, "notes_on_the_results": {"notes": ["The relaxed crystal is itself among the listed phases, one from Alexandria.", "No moments survive from a start with parallel spins."]}, "run_times": {"relaxation_and_ground_state": ["The learned potential PET-MAD, first guess at the structure, which DFT may not use (5 atoms): 14 s on 4 vCPUs (AMD EPYC).", "r²SCAN single point, 4 runs (5 atoms): from 3 s (400 k-points, spin-polarised, light settings) to 6 s (400 k-points, light settings) on 4 vCPUs, summing to 21 s.", "r²SCAN relaxation, 2 runs (5 atoms): 7 s (578 k-points, 5 steps) and 14 s (1,323 k-points, 4 steps) on 4 vCPUs.", "r²SCAN single point with band energies (5 atoms, 675 k-points, bands at 280 k-points): 26 s on 4 vCPUs (AMD EPYC 7R43).", "Together these used 5.5 vCPU-minutes."]}}